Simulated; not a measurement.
{"formula": "KBaIrH6", "space_group": "F-43m", "property": "refractive index and optical absorption", "method": {"name": "r²SCAN by independent particles, moved to HSE06's gap, without excitons, local fields, phonons or spin–orbit coupling", "program": "dft", "known_error": "In our tests on 54 crystals with direct gaps over 1.2 eV, it missed the refractive index measured below the gap by 3% on average, while Abbe numbers were about a quarter too high, and absorption near the edge was often only half the measured."}, "notes": ["If p, d or f levels of Ir form a band edge, spin–orbit coupling mixes them, which can brighten a weak or forbidden transition, though not one that parity forbids.", "If this gap lies between the filled and the empty d levels of Ir, excitations within that shell can absorb light far below it.", "The onsets share the error of HSE06's gap. In our tests on nine compounds of Pd, Pt or Ir without moments, none an oxide, fluoride or chloride, HSE06 missed the measured gap by 0.3 eV on average, either way.", "The remaining notes are on the crystal's structure and ground state.", "The gap in r²SCAN is typically 20 to 30% too narrow, by our tests.", "With spin–orbit coupling a gap in r²SCAN is usually too narrow, so it needn't be nearer the real one than the gap without."], "caution": "Some of these results are doubtful; see the notes after them.", "structure": {"cell": {"a": 8.016}, "sites": [["K", "4a", 0, 0, 0], ["Ba", "4b", 0.5, 0.5, 0.5], ["Ir", "4c", 0.25, 0.25, 0.25], ["H", "24g", 0.0408, 0.25, 0.25]], "relaxed_in": "r²SCAN", "starting_structure": "a calculated one, made by putting other elements into a structure from the Materials Project or the Crystallography Open Database and relaxing it with the learned potential PET-OMat"}, "values": {"refractive_index_at_long_wavelengths": 1.87, "electronic_permittivity": 3.49, "refractive_index_at_589_nm": 1.91, "abbe_number": 30, "onset_of_direct_absorption_at_1_per_μm_eV": 4.69, "onset_above_band_gap_eV": 0.32, "onset_of_direct_absorption_at_10_per_μm_eV": 5.31, "direct_absorption_at_589_nm_per_μm": 0, "efficiency_of_an_ideal_solar_cell_0.5_μm_thick_by_direct_absorption_percent": 0.0}, "ground_state": {"method": "r²SCAN", "program": "dft", "energy_above_hull_meV_per_atom": 0, "magnetic_order": "none"}, "notes_on_the_results": {"notes": ["Every transition is moved up by 1.00 eV, which makes the least direct gap 4.48 eV, as in HSE06. The band gap in HSE06 is 4.37 eV, and without phonons nothing is absorbed between the two.", "The transition across r²SCAN's least direct gap, at X, is weak: its Kane energy 2|p|²/m is 0.06 eV, as a mean over polarisations. That is summed over the 2 transitions within about 0.03 eV of the lowest. The first transition at that point whose mean Kane energy is 1 eV or more lies 0.67 eV higher.", "Up to 11 eV, the mean ε₂, smoothed by 0.1 eV, has 5 peaks, of which the lowest in energy and the most prominent are 5.0 at 6.3 eV, 7.1 at 7.1 eV, 5.1 at 7.7 eV and 4.3 at 10.1 eV.", "Spin–orbit coupling, which is left out, narrows the least direct gap by 0.35 eV, and may move the onsets by as much."]}, "run_times": {"this_property": ["HSE06 single point (9 atoms, 4×4×4 k-mesh): 5 s on 16 vCPUs (AMD EPYC).", "r²SCAN single point with independent-particle optics (9 atoms, 5×5×5 k-mesh, 59 bands, k·p interpolation between the k-points): 12 s on 4 vCPUs (AMD EPYC).", "r²SCAN single point with independent-particle optics (9 atoms, 5×5×5 k-mesh, 1 k-point for the optics, 25 empty bands): 5 s on 4 vCPUs (AMD EPYC).", "Together these used 2.5 vCPU-minutes."]}}